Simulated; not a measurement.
{"case": "O as an interstitial at the interface of CoSi₂(001) on Si₀.₅Ge₀.₅(001)", "method": "The results below are calculated by density functional theory, and not measured. Each follows the name of its functional. The learned potential PET-MAD relaxed 269 starting structures. From its lowest, the roomiest holes and displacements of the best, r²SCAN in our DFT code (PAW, 500 eV, Gaussian smearing of 0.1 eV) relaxed 30 to 0.02 eV/Å on a shifted 3×3 k-mesh, and gave the listed sites' values on 5×5. The slab has a dipole correction. Its two ends are held, at the distance that PET-MAD's relaxation or else the clean cell gave, unless r²SCAN's stress across it was over 0.3 GPa and so reset that. HSE06, also in our DFT code, ran on the whole cell at r²SCAN's structures. Its value is its difference from r²SCAN on 3×3, added to r²SCAN's. Taking that on 2×2 instead moves the energies and shifts that are given by up to 0.10 eV. For 4 of HSE06's sites our DFT code warned that a state with a gap or unpaired electrons might lie lower, which wasn't pursued. Band edges are the bulk crystal's in the same functional, placed in the cell by the potential at its atoms. For the lower density, only each region's lowest site, and any undistorted rival of a distorted one, were relaxed again by r²SCAN in a wider cell, with spin where they had it and values on 3×3. The meshes leave a change of under about 0.03 eV between the densities unresolved. A site has spin only where a moment is given. Nothing has spin–orbit coupling.", "check_against_measurements": "This method failed its check against measurements: r²SCAN missed 14 segregation and partition energies at silicides and germanides by 0.46 eV (root mean square), against 0.28 eV for guessing zero, though nearly all of those rest on one study each and about half weren't at equilibrium. Its shifts at the lowest site missed 22 measured changes in the effective barrier, mostly at unknown densities of dopant, by 0.26 eV, against 0.29 eV for guessing no change, and had the right sign for only 11 of the 15 that were 0.1 eV or more. No measurement tested the segregation energy from the semiconductor's interior, which site is lowest, the barriers themselves, or any value in HSE06 or at the lower density.", "numerical_checks": "In 24 cases at contacts, r²SCAN single points in VASP came within 0.08 eV of our DFT code's for one segregation energy each and any shift, and a finer k-mesh moved those by up to 0.04 eV. A longer search found no lower site for that energy but for a form of Se in Si that only a dense sheet can take. A slab thinner by a fifth moved four dopants' energies at one contact by up to 0.07 eV from the semiconductor's interior and 0.13 eV from the metal's.", "limits": "This is one ordered interface at 0 K, with one dopant atom in each cell. It has no steps, dislocations, vacancies, clusters or second phases, which can dominate a real sample, and nothing tests whether so much of the dopant would dissolve.", "interface": "Calculated figures here are r²SCAN's, unless another method is named. CoSi₂ (fluorite type, space group Fm-3m, with a = 5.32 Å before straining) is laid with its (001) face on Si₀.₅Ge₀.₅(001), and its [1 0 0] direction along the semiconductor's [1 0 0]. The semiconductor has r²SCAN's own lattice, and the contact is strained to fit it, by +4.4% both along that direction and across it. That leaves it under a mean tension of 6.9 GPa, which a relaxed film lacks. That stress lowers a dopant's energy inside the contact by about 0.21 eV for each 5 Å³ that it adds, and does the opposite for one that shrinks the crystal. The SiGe is an ordered stand-in for the random alloy, in which every atom has two Si and two Ge neighbours. The Si₀.₅Ge₀.₅ ends in a plane of 2 Si and 2 Ge. The next plane has 2 Si, and the one over it 8 Si. At the interface, 2 Si lie off the contact's own sites, and are counted with it. The bonds from the semiconductor to the contact, up to 1.2 times the sum of the covalent radii, are 4 Si–Si of 2.29 to 2.39 Å and 4 Ge–Si of 2.34 to 2.42 Å. The slab has 29 Å of the semiconductor under 14 Å of the contact. The contact's far face is held on the strained crystal's sites, and is bare. Hydrogen closes every bond of the semiconductor's far face. The learned potential PET-MAD searched over where each crystal ends and how the two lie, with single atoms of Co and Si added or removed, and r²SCAN relaxed 10 of its lowest structures. The lowest of those was taken. Short anneals with that potential then found no lower arrangement of the same atoms. The search may have missed a lower structure, and kept only abrupt ones, so any mixing or further reaction of the two crystals is left out. The structure wasn't compared with a measured one.", "definitions": "The segregation energy is that of the cell with O on the lowest site found at the interface, less that with it on the lowest found in one side's interior, both as an interstitial. It is negative where the dopant prefers the interface, which reaches from about 3.9 Å under the boundary to 3.8 Å over it. The boundary is the height at which Si₀.₅Ge₀.₅, below, meets CoSi₂. The energies in sites count from that lowest site at the interface. Every cell is neutral and has one dopant, so in an interior too the dopants form a sheet. Its carriers can pass to the other side, 1 to 2 nm away, so that reference isn't a bulk crystal's at a set Fermi level. The shift is the doped cell's barrier for electrons less the clean cell's, from the electrostatic potential at the deep atoms of each side, so that it includes any band bending in the first 1 to 2 nm. The barrier for holes changes by as much the other way. A barrier lies between the Fermi level and a band edge of bulk Si₀.₅Ge₀.₅, and is negative where the Fermi level is in that band. O was also tried in place of Co, Ge or Si, with DFT only where the potential put that near the lowest. Sites that replace different atoms are compared at the chemical potentials that the crystals Si, Ge and CoSi₂ set.", "warnings": ["In r²SCAN the fit leaves CoSi₂ under a mean tension of 6.9 GPa, which can move a misfitting dopant's energy there by tenths of an eV from a relaxed film's."], "dopant_density_in_1e14_per_cm2": 1.62, "segregation_energy_eV": {"from the interior of Si₀.₅Ge₀.₅": {"r2SCAN": -0.11, "HSE06": -0.11}, "from the interior of CoSi₂": {"r2SCAN": -1.35, "HSE06": -1.15}}, "electron_barrier_shift_eV": {"r2SCAN": 0.06, "HSE06": 0.06}, "lowest_site_at_the_interface": {"relaxed_in": "r2SCAN", "place": "the interface", "sort": "as an interstitial", "height_over_the_boundary_A": -2.7, "neighbours": "2 Si at 1.62 to 1.63 Å"}, "partition_energy_eV": {"inside CoSi₂ less inside Si₀.₅Ge₀.₅": {"r2SCAN": 1.24, "HSE06": 1.04}}, "barriers_eV": {"r2SCAN": {"clean": {"for electrons": 0.4, "for holes": 0.2}, "doped": {"for electrons": 0.46, "for holes": 0.14}}, "HSE06": {"clean": {"for electrons": 0.59, "for holes": 0.34}, "doped": {"for electrons": 0.65, "for holes": 0.28}}}, "at_a_lower_density_in_r2SCAN": {"dopant_density_in_1e14_per_cm2": 0.81, "segregation_energy_eV": {"from the interior of Si₀.₅Ge₀.₅": -0.1, "from the interior of CoSi₂": -1.42}, "electron_barrier_shift_eV": 0.03, "neighbours_at_the_interface": "2 Si at 1.62 to 1.63 Å"}, "over_all_sorts_of_site_in_r2SCAN": {"lowest_sort": {"at the interface": "as an interstitial", "inside Si₀.₅Ge₀.₅": "as an interstitial", "inside CoSi₂": "in place of Co"}, "segregation_energy_eV": {"from the interior of Si₀.₅Ge₀.₅": -0.11, "from the interior of CoSi₂": -1.31}, "electron_barrier_shift_eV": 0.06}, "sites": [{"relaxed_in": "r2SCAN", "place": "the interior of Si₀.₅Ge₀.₅", "sort": "as an interstitial", "height_over_the_boundary_A": -14.0, "neighbours": "2 Si at 1.62 Å", "counts_as_the_interface": false, "energy_eV": {"r2SCAN": 0.11, "HSE06": 0.11}}, {"relaxed_in": "r2SCAN", "place": "the interior of Si₀.₅Ge₀.₅", "sort": "as an interstitial", "height_over_the_boundary_A": -13.3, "neighbours": "2 Si at 1.62 Å", "counts_as_the_interface": false, "energy_eV": {"r2SCAN": 0.11}}, {"relaxed_in": "r2SCAN", "place": "the interface", "sort": "as an interstitial", "height_over_the_boundary_A": -2.7, "neighbours": "2 Si at 1.62 to 1.63 Å", "counts_as_the_interface": true, "energy_eV": {"r2SCAN": 0.0, "HSE06": 0.0}, "electron_barrier_shift_eV": {"r2SCAN": 0.06, "HSE06": 0.06}}, {"relaxed_in": "r2SCAN", "place": "the interface", "sort": "as an interstitial", "height_over_the_boundary_A": -1.2, "neighbours": "2 Si at 1.63 to 1.64 Å", "counts_as_the_interface": true, "energy_eV": {"r2SCAN": 0.05}, "electron_barrier_shift_eV": {"r2SCAN": 0.03}}, {"relaxed_in": "r2SCAN", "place": "the interface", "sort": "as an interstitial", "height_over_the_boundary_A": 0.6, "neighbours": "2 Si at 1.62 to 1.67 Å", "counts_as_the_interface": true, "energy_eV": {"r2SCAN": 0.05}, "electron_barrier_shift_eV": {"r2SCAN": 0.06}}, {"relaxed_in": "r2SCAN", "place": "the interface", "sort": "as an interstitial", "height_over_the_boundary_A": 0.6, "neighbours": "2 Si at 1.62 to 1.67 Å", "counts_as_the_interface": true, "energy_eV": {"r2SCAN": 0.02, "HSE06": 0.08}, "electron_barrier_shift_eV": {"r2SCAN": 0.06, "HSE06": 0.07}}, {"relaxed_in": "r2SCAN", "place": "the interior of CoSi₂", "sort": "as an interstitial", "height_over_the_boundary_A": 7.0, "neighbours": "2 Si at 1.68 Å and 2 Co at 2.02 Å", "counts_as_the_interface": false, "energy_eV": {"r2SCAN": 1.39}}, {"relaxed_in": "r2SCAN", "place": "the interior of CoSi₂", "sort": "in place of Co", "height_over_the_boundary_A": 7.6, "neighbours": "2 Si at 1.70 to 1.71 Å", "replaces_atom": 131, "moved_off_that_site_A": 1.1, "counts_as_the_interface": false, "energy_eV": {"r2SCAN": 1.31}}, {"relaxed_in": "r2SCAN", "place": "the interior of CoSi₂", "sort": "as an interstitial", "height_over_the_boundary_A": 9.5, "neighbours": "2 Si at 1.68 Å and 2 Co at 2.00 to 2.01 Å", "counts_as_the_interface": false, "energy_eV": {"r2SCAN": 1.35, "HSE06": 1.15}}], "change_in_an_electrons_potential_energy": {"about": "In r²SCAN, with the dopant on that lowest site: the median over the other atoms in slices of 4 Å, against the deep atoms of Si₀.₅Ge₀.₅.", "height_over_the_boundary_A": [-29, -25, -22, -19, -14, -10, -6, -2, 2, 6, 10, 13], "eV": [0.0, 0.0, 0.0, 0.0, 0.0, -0.01, -0.02, -0.05, -0.06, -0.06, -0.06, -0.06]}, "structures": {"about": "Cartesian positions in Å, both relaxed in r²SCAN. The doped one has the lowest site at the interface, and began from PET-MAD's relaxed structure. Atoms count from 1.", "cell": [[5.5488, 5.5488, 0.0], [-5.5488, 5.5488, 0.0], [0.0, 0.0, 58.5218]], "boundary_z": 37.38, "held_atoms": [1, 2, 3, 5, 17, 18, 19, 21, 33, 34, 35, 36, 37, 38, 39, 40, 140, 141, 142, 148, 149, 150, 156, 157, 158, 164, 165, 166], "clean": ["Si -1.168 4.295 7.867", "Ge 1.553 7.168 7.828", "Si -0.082 8.240 9.183", "Si -1.411 6.861 10.554", "Ge -2.792 5.506 9.125", "Ge 1.311 9.671 10.528", "Si 5.502 5.513 11.938", "Si -1.378 9.678 13.321", "Ge -2.764 8.304 11.919", "Ge 1.336 1.368 13.312", "Si -0.050 2.745 14.710", "Si 4.167 6.909 16.096", "Ge 2.784 5.526 14.701", "Ge 1.335 4.140 16.093", "Si -0.050 5.525 17.485", "Ge 2.783 8.302 17.483", "Si -1.167 9.845 7.867", "Ge 1.554 1.619 7.828", "Si -0.081 2.692 9.183", "Si 4.139 6.861 10.554", "Ge 2.757 5.506 9.125", "Ge 1.312 4.122 10.528", "Si -0.046 5.514 11.938", "Si -1.378 4.130 13.321", "Ge 2.785 8.304 11.919", "Ge 1.336 6.917 13.312", "Si -0.050 8.294 14.710", "Si -1.382 6.909 16.096", "Ge -2.765 5.526 14.701", "Ge 1.335 9.689 16.093", "Si 5.499 5.525 17.485", "Ge -2.765 8.302 17.483", "H -0.083 5.286 7.658", "H -1.570 3.881 6.498", "H 1.099 6.715 6.441", "H 2.569 8.284 7.572", "H -1.569 9.432 6.498", "H -0.082 10.836 7.658", "H 2.572 2.734 7.573", "H 1.099 1.168 6.441", "Si -1.381 4.140 18.874", "Ge 1.334 6.916 18.873", "Si -0.050 8.304 20.263", "Si -1.382 6.918 21.651", "Ge -2.766 5.530 20.262", "Ge 1.334 9.693 21.653", "Si 5.498 5.534 23.042", "Si -1.382 9.697 24.431", "Ge -2.765 8.307 23.041", "Ge 1.333 1.373 24.431", "Si -0.049 2.764 25.820", "Si 4.166 6.925 27.204", "Ge 2.780 5.534 25.820", "Ge 1.334 4.151 27.216", "Si -0.056 5.545 28.598", "Ge -2.761 2.760 28.600", "Si -1.381 9.689 18.874", "Ge 1.334 1.367 18.873", "Si -0.050 2.755 20.263", "Si 4.167 6.918 21.652", "Ge 2.783 5.530 20.262", "Ge 1.334 4.145 21.653", "Si -0.051 5.534 23.042", "Si -1.382 4.148 24.431", "Ge 2.784 8.307 23.041", "Ge 1.333 6.922 24.431", "Si -0.049 8.313 25.820", "Si -1.383 6.925 27.204", "Ge -2.768 5.534 25.820", "Ge 1.334 9.699 27.216", "Si 5.493 5.545 28.598", "Ge -2.761 8.309 28.600", "Si -1.382 4.156 29.988", "Ge 1.332 6.929 29.989", "Si -0.039 8.332 31.377", "Si -1.385 6.933 32.724", "Ge -2.782 5.529 31.378", "Ge 1.334 9.704 32.811", "Si 5.463 5.586 34.149", "Si 4.172 4.173 35.545", "Ge -2.724 8.289 34.161", "Ge 1.326 1.393 35.547", "Si 0.040 2.882 36.912", "Ge 2.626 5.392 36.900", "Si -3.279 5.077 39.275", "Si 5.376 5.679 39.401", "Co 1.346 6.929 40.480", "Si 2.763 8.290 41.833", "Si -0.056 8.303 41.805", "Co 1.348 4.157 43.040", "Si 2.729 5.538 44.360", "Si -0.033 5.538 44.366", "Si 0.428 8.790 39.238", "Si -2.690 8.188 39.405", "Co -1.428 4.158 40.479", "Si -0.069 5.572 41.832", "Si -2.796 5.562 41.812", "Co 4.122 6.932 43.100", "Si -0.033 2.777 44.358", "Si 2.729 8.325 44.367", "Si -1.434 6.941 37.823", "Si -1.382 9.705 29.988", "Ge 1.332 1.381 29.989", "Si -0.039 2.783 31.377", "Si -1.385 1.384 32.724", "Ge 2.767 5.529 31.377", "Ge 1.334 4.155 32.811", "Si -0.085 5.586 34.149", "Si -1.376 4.173 35.545", "Ge -2.724 2.740 34.161", "Ge 1.327 6.942 35.547", "Si 0.040 8.430 36.912", "Ge -2.923 5.392 36.900", "Si 2.270 5.076 39.275", "Si -0.173 5.679 39.401", "Co 1.346 1.380 40.480", "Si -2.786 8.290 41.833", "Si -0.056 2.754 41.805", "Co 1.348 9.706 43.040", "Si -2.820 5.538 44.360", "Si 5.515 5.538 44.366", "Si 0.428 3.241 39.238", "Si 2.859 8.188 39.405", "Co 4.121 4.158 40.479", "Si 5.480 5.572 41.832", "Si 2.753 5.562 41.812", "Co -1.427 6.932 43.100", "Si -0.033 8.325 44.358", "Si 2.729 2.776 44.367", "Si 4.115 6.941 37.823", "Co -1.427 4.157 45.639", "Co 1.348 1.383 45.639", "Co 1.348 6.932 45.639", "Co 4.122 4.157 45.639", "Si -0.037 5.542 46.917", "Si -2.815 5.543 46.927", "Co 4.122 6.932 48.193", "Si -0.040 2.770 49.479", "Si 2.735 8.318 49.486", "Co 4.122 4.157 50.751", "Si 5.509 5.544 52.022", "Si 2.734 5.544 52.022", "Si 2.732 2.773 46.917", "Si -0.038 2.771 46.927", "Co 1.347 9.706 48.196", "Si -2.814 5.545 49.479", "Si 5.508 5.545 49.486", "Co 1.347 6.932 50.751", "Si 2.735 8.318 52.022", "Si -0.041 8.318 52.022", "Si 2.732 8.321 46.917", "Si -0.038 8.320 46.927", "Co 1.347 4.157 48.196", "Si 2.735 5.545 49.479", "Si -0.041 5.545 49.486", "Co 1.347 1.383 50.751", "Si 2.735 2.769 52.022", "Si -0.041 2.770 52.022", "Si 5.511 5.542 46.917", "Si 2.733 5.543 46.927", "Co -1.427 6.932 48.193", "Si -0.040 8.319 49.479", "Si 2.735 2.769 49.486", "Co -1.427 4.157 50.751", "Si -0.040 5.544 52.022", "Si -2.815 5.544 52.022"], "doped": ["Si -1.168 4.295 7.760", "Ge 1.553 7.168 7.721", "Si -0.082 8.240 9.076", "Si -1.409 6.863 10.447", "Ge -2.792 5.506 9.018", "Ge 1.313 9.673 10.421", "Si 5.514 5.525 11.829", "Si -1.365 9.693 13.212", "Ge -2.753 8.316 11.811", "Ge 1.350 1.382 13.203", "Si -0.030 2.766 14.601", "Si 4.190 6.933 15.988", "Ge 2.804 5.547 14.592", "Ge 1.358 4.163 15.983", "Si -0.020 5.556 17.374", "Ge 2.812 8.332 17.374", "Si -1.167 9.845 7.760", "Ge 1.554 1.619 7.721", "Si -0.081 2.692 9.076", "Si 4.141 6.864 10.447", "Ge 2.757 5.507 9.018", "Ge 1.314 4.125 10.421", "Si -0.035 5.525 11.830", "Si -1.365 4.144 13.213", "Ge 2.797 8.316 11.810", "Ge 1.350 6.931 13.203", "Si -0.029 8.315 14.600", "Si -1.359 6.934 15.987", "Ge -2.745 5.547 14.593", "Ge 1.357 9.712 15.984", "Si 5.528 5.555 17.377", "Ge -2.735 8.333 17.373", "H -0.083 5.286 7.551", "H -1.570 3.881 6.391", "H 1.099 6.715 6.334", "H 2.569 8.284 7.465", "H -1.569 9.432 6.391", "H -0.082 10.836 7.551", "H 2.572 2.734 7.466", "H 1.099 1.168 6.334", "Si -1.349 4.175 18.762", "Ge 1.365 6.949 18.764", "Si -0.012 8.343 20.156", "Si -1.341 6.959 21.545", "Ge -2.726 5.570 20.151", "Ge 1.377 9.736 21.541", "Si 5.548 5.588 22.923", "Si -1.329 9.756 24.308", "Ge -2.719 8.354 22.934", "Ge 1.381 1.422 24.325", "Si 0.005 2.816 25.720", "Si 4.222 6.976 27.107", "Ge 2.843 5.591 25.706", "Ge 1.400 4.210 27.101", "Si 0.021 5.641 28.450", "Ge -2.704 2.814 28.504", "Si -1.350 9.721 18.766", "Ge 1.367 1.401 18.763", "Si -0.010 2.797 20.150", "Si 4.209 6.965 21.537", "Ge 2.821 5.570 20.154", "Ge 1.374 4.186 21.544", "Si -0.003 5.580 22.936", "Si -1.332 4.196 24.327", "Ge 2.834 8.357 22.931", "Ge 1.387 6.974 24.320", "Si 0.011 8.385 25.695", "Si -1.320 7.007 27.072", "Ge -2.712 5.591 25.716", "Ge 1.391 9.754 27.115", "Si 5.556 5.601 28.506", "Ge -2.691 8.374 28.491", "Si -1.306 4.267 29.814", "Ge 1.391 6.978 29.909", "Si 0.014 8.377 31.305", "Si -1.323 6.953 32.664", "Ge -2.693 5.583 31.255", "Ge 1.429 9.757 32.691", "Si 5.626 5.821 33.855", "Si 3.932 3.954 35.705", "Ge -2.755 8.191 34.114", "Ge 1.326 1.361 35.518", "Si -0.009 2.810 36.883", "Ge 2.477 5.320 36.970", "Si -3.306 5.024 39.252", "Si 5.353 5.630 39.390", "Co 1.299 6.894 40.497", "Si 2.725 8.253 41.833", "Si -0.092 8.274 41.811", "Co 1.322 4.126 43.038", "Si 2.704 5.511 44.361", "Si -0.055 5.514 44.367", "Si 0.394 8.738 39.244", "Si -2.715 8.148 39.395", "Co -1.471 4.105 40.475", "Si -0.115 5.528 41.839", "Si -2.828 5.523 41.807", "Co 4.100 6.903 43.096", "Si -0.059 2.749 44.357", "Si 2.709 8.301 44.365", "Si -1.446 6.893 37.814", "Si -1.317 9.757 29.901", "Ge 1.404 1.449 29.882", "Si 0.060 2.951 31.197", "Si -1.289 1.585 32.505", "Ge 2.856 5.596 31.304", "Ge 1.430 4.201 32.755", "Si -0.040 5.587 34.096", "Si -1.346 4.172 35.496", "Ge -2.675 2.762 34.080", "Ge 1.362 6.943 35.497", "Si 0.045 8.390 36.910", "Ge -2.929 5.345 36.862", "Si 2.203 5.044 39.317", "Si -0.218 5.634 39.415", "Co 1.322 1.336 40.468", "Si -2.820 8.250 41.829", "Si -0.078 2.719 41.798", "Co 1.316 9.676 43.043", "Si -2.851 5.508 44.361", "Si 5.493 5.516 44.366", "Si 0.387 3.191 39.229", "Si 2.830 8.122 39.395", "Co 4.086 4.122 40.478", "Si 5.451 5.538 41.826", "Si 2.727 5.534 41.818", "Co -1.461 6.898 43.103", "Si -0.063 8.295 44.359", "Si 2.706 2.753 44.366", "Si 4.073 6.843 37.792", "Co -1.448 4.134 45.639", "Co 1.326 1.361 45.640", "Co 1.327 6.909 45.638", "Co 4.100 4.135 45.640", "Si -0.058 5.520 46.917", "Si -2.826 5.531 46.927", "Co 4.113 6.922 48.193", "Si -0.049 2.761 49.479", "Si 2.733 8.315 49.486", "Co 4.122 4.157 50.751", "Si 5.509 5.544 52.022", "Si 2.734 5.544 52.022", "Si 2.712 2.751 46.917", "Si -0.049 2.760 46.927", "Co 1.338 9.696 48.196", "Si -2.823 5.536 49.479", "Si 5.506 5.543 49.486", "Co 1.347 6.932 50.751", "Si 2.735 8.318 52.022", "Si -0.041 8.318 52.022", "Si 2.712 8.300 46.917", "Si -0.048 8.308 46.927", "Co 1.338 4.147 48.196", "Si 2.726 5.536 49.479", "Si -0.043 5.542 49.486", "Co 1.347 1.383 50.751", "Si 2.735 2.769 52.022", "Si -0.041 2.770 52.022", "Si 5.491 5.521 46.917", "Si 2.724 5.532 46.927", "Co -1.436 6.921 48.193", "Si -0.049 8.310 49.479", "Si 2.733 2.766 49.486", "Co -1.427 4.157 50.751", "Si -0.040 5.544 52.022", "Si -2.815 5.544 52.022", "O 4.406 5.109 34.658"]}, "run_times": ["r²SCAN relaxation in our DFT code, 34 runs (166 to 167 atoms): 213 to 928 s each on 16 vCPUs (AMD EPYC, Intel Xeon).", "search of the dopant's sites with the learned potential PET-MAD (166 atoms): 571 s on 16 vCPUs (Intel Xeon).", "r²SCAN single point in our DFT code, 26 runs (2 to 167 atoms): 5 to 591 s each on 16 vCPUs (AMD EPYC).", "HSE06 single point in our DFT code, 10 runs (166 to 167 atoms): 159 to 470 s each on 32 vCPUs (AMD EPYC, Intel Xeon).", "r²SCAN relaxation in our DFT code, 5 runs (332 to 333 atoms): 211 to 653 s each on 32 vCPUs (AMD EPYC).", "r²SCAN single point in our DFT code, 4 runs (332 to 333 atoms): 198 to 606 s each on 32 vCPUs (AMD EPYC).", "r²SCAN band edges of a bulk crystal in our DFT code, 2 runs (4 atoms): 8 to 9 s each on 16 vCPUs (AMD EPYC).", "HSE06 band edges of a bulk crystal in our DFT code (4 atoms): 20 s on 16 vCPUs (AMD EPYC)."]}